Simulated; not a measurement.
{"formula": "AgCuRhO4", "space_group": "Imma", "property": "orbital make-up of the electronic states", "method": {"name": "r²SCAN+U (U = 3 eV on Cu), with Löwdin's projections of the states", "program": "our DFT code", "known_error": "In our tests on eleven compounds of Cr to Ni, VASP's U, which acts on other orbitals than our DFT code's, gave the d states 1 to 9 points more of the valence edge, in one made the lowest empty state another band's, and moved the d states' centre up by up to 0.4 eV and the anion's p down by up to 0.6 in the five where those were compared, while another choice of orbitals often changes a share by 10 to 60% of itself."}, "notes": ["Our DFT code projects the states on free atoms' orbitals, made orthogonal by Löwdin's method, and our own script averages over energy, so counts and shares are approximate.", "A shell's centre is the mean energy of the middle 80% of its filled states, over all its element's atoms, and its marks are the means around their 10% and 90% points. Its count includes its share of the bonds, so a formally empty shell has one too.", "What a shell has below the lowest energy that is counted, as in the 2s bands of N, O and F, is left out, so its count can be short.", "Energies are from the Fermi level, and states are counted down to −12 eV. A shell may have gaps between its marks, so its centre is a mean and needn't be a level. Weight in a distant band can pull a mark far out, and the centre too.", "The U lowers the filled states of the shell that it acts on and raises the empty ones, so these figures depend on its size.", "Densities of states are of both spins, and are converged to about 5%, except beside narrow peaks and in dips. Those at the Fermi level are averaged over about 0.1 eV, so beside a steep edge they take in its tail.", "The rest of the states lies in shells that aren't named, such as most elements' outer s, or in no orbital, as between the atoms. Most metals' empty p shells aren't projected on, so their neighbours' counts and shares take in part of that weight.", "The remaining notes are on the crystal's structure and ground state.", "r²SCAN+U can choose the wrong magnetic order, or give one to a crystal that really has none."], "caution": "The crystal's structure or ground state is in some doubt; see the notes after the results.", "values": {"filled_shells": {"Ag 4d": {"electrons_per_atom": 9.6, "centre_eV": -2.52, "lower_mark_eV": -4.8, "upper_mark_eV": -0.8}, "Cu 3d": {"electrons_per_atom": 9.2, "centre_eV": -3.87, "lower_mark_eV": -6.2, "upper_mark_eV": -2.1}, "Rh 4d": {"electrons_per_atom": 6.9, "centre_eV": -3.47, "lower_mark_eV": -6.6, "upper_mark_eV": -0.5}, "O 2p": {"electrons_per_atom": 4.9, "centre_eV": -3.93, "lower_mark_eV": -6.5, "upper_mark_eV": -0.8}}, "states_at_the_fermi_level_per_eV_per_atom": 0.45, "mean_states_per_eV_per_atom_in_ranges_from_the_fermi_level": {"−1.5 to 0 eV": 0.79, "−0.3 to 0 eV": 0.63, "0 to 0.3 eV": 0.32, "0 to 1.5 eV": 0.25}, "shares_at_the_fermi_level_percent": {"O 2p": 44, "Rh 4d": 36, "Ag 4d": 12, "Cu 3d": 4, "the rest": 4}, "states_at_the_fermi_level_per_eV_per_atom_of_its_element": {"Ag 4d": 0.39, "Cu 3d": 0.12, "Rh 4d": 1.12, "O 2p": 0.34}}, "structure": {"cell": {"a": 5.657, "b": 6.086, "c": 9.74}, "sites": [["Ag", "4e", 0, 0.25, 0.6648], ["Cu", "4c", 0.25, 0.25, 0.25], ["Rh", "4a", 0, 0, 0], ["O", "8h", 0, 0.0444, 0.203], ["O", "8i", 0.2212, 0.25, 0.9904]], "relaxed_in": "r²SCAN+U (U = 3 eV on Cu)", "starting_structure": "a calculated one from the Alexandria database"}, "ground_state": {"method": "r²SCAN+U", "program": "our DFT code", "energy_above_hull_meV_per_atom": 68, "magnetic_order": "ferrimagnetic"}, "notes_on_the_results": {"notes": ["Within 1.5 eV of the Fermi level the density of states, per eV and atom and averaged over about 0.1 eV, is highest (0.93) at −1.05 eV. Unaveraged, it is under 0.002, as in a gap or a very light band, from about +0.93 to +1.13 eV.", "The remaining notes are on the crystal's structure and ground state.", "The electrons with a U may settle in several states, and this is the lowest that a search found in this cell.", "The crystal comes out as a metal with its U, which suits insulators: a U favours moments, and an order of charges or orbitals that would open a gap can be missed.", "The ground state leaves out spin–orbit coupling, which is strong on Rh, and can change or remove the moments, and with them the order and any gap."]}, "run_times": {"this_property": ["Our DFT code, r²SCAN+U single point with density of states (14 atoms, 7×7×7 k-mesh, 14×14×14 k-mesh for the density of states, spin-polarised): 83 s on 16 vCPUs (AMD EPYC)."]}}